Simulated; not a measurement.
{"formula": "SrRuVO6", "space_group": "P3", "property": "Mössbauer parameters", "of": {"nucleus": "99Ru"}, "method": {"name": "r²SCAN", "program": "dft", "known_error": "In our tests its isomer shifts missed 11 measured ones by 0.06 mm/s on average, of a range of 1.9."}, "notes": ["The parameters are for atoms at rest. Velocities are for the γ ray of 89.4 keV. The coupling is eQVzz, for the excited level's tabulated quadrupole moment Q of +231 mb (Stone, IAEA, INDC(NDS)-0833, 2021).", "The hyperfine field rests on the calculated magnetic order, leaves out its orbital and dipolar parts, which can be as large, and isn't given as a value. In our tests on two oxides, with parallel spins, it was 0.9 and 2.9 times the measured one.", "The isomer shift is against Ru metal, from the density at the nucleus by a straight line that is fitted to the measured shifts of 11 sites. Four of those are complex ions, which we calculated in salts of our own choice. We haven't compared this nucleus's calculated couplings with measured ones.", "The gradients are those of the magnetic state, whose order, uneven filling of the orbitals or slight distortion can give a site a gradient or an asymmetry that the structure's symmetry forbids.", "The gradient at Ru depends on how its open d shell is filled, which spin–orbit coupling, left out here, can change. In our tests on four salts of Fe with nearly degenerate d orbitals, the splittings were mostly 1.6 to 3 times too large.", "A range runs over a site's atoms, which the magnetic state makes differ.", "The remaining notes are on the crystal's structure and ground state.", "A non-collinear magnetic order, of which none was calculated, may be lower.", "r²SCAN can choose the wrong magnetic order, or give one to a crystal that really has none."], "caution": "The crystal's structure or ground state is in some doubt; see the notes after the results.", "structure": {"cell": {"a": 5.094, "c": 5.345}, "sites": [["Sr", "1a", 0, 0, 0], ["Ru", "1b", "1/3", "2/3", 0.4649], ["V", "1c", "2/3", "1/3", 0.528], ["O", "3d", 0.3787, 0.3682, 0.6847], ["O", "3d", 0.3909, 0.0095, 0.2877]], "relaxed_in": "r²SCAN", "starting_structure": "a calculated one from the Alexandria database"}, "values": {"sites": {"Ru": {"isomer_shift_mm_per_s": 0.05, "quadrupole_coupling_mm_per_s": 0.12, "Vzz_1e21_V_per_m2": {"from": 1.43, "to": 1.6}, "asymmetry": {"from": 0.09, "to": 0.11}, "Vzz_axis": "along c", "contact_hyperfine_field_T": null}}}, "ground_state": {"method": "r²SCAN", "program": "dft", "energy_above_hull_meV_per_atom": 63, "magnetic_order": "antiferromagnetic"}, "notes_on_the_results": {"notes": ["At Ru the calculation gives a contact hyperfine field of size 47.2 T.", "By Löwdin's projections, Ru's d orbitals hold 5.96 electrons, and dxy + dx²−y² − (dxz + dyz)/2 − dz² is +0.01, with z along the axis of Vzz. These counts move charge from anions to cations, so they compare only between sites with like neighbours, and to about 0.03 electron. A positive imbalance makes Vzz more positive, but uneven p orbitals, which aren't counted, often outweigh it.", "The remaining notes are on the crystal's structure and ground state.", "Without a U, the gap in r²SCAN of a compound with moments on an open d shell can be several times too narrow.", "The ground state leaves out spin–orbit coupling, which is strong on Ru, and can change or remove the moments, and with them the order and any gap."]}, "run_times": {"this_property": ["r²SCAN single point with electric field gradients (36 atoms, 128 k-points, spin-polarised): 3.8 min on 16 vCPUs (AMD EPYC).", "r²SCAN single point (36 atoms, 128 k-points, spin-polarised): 3.9 min on 16 vCPUs (AMD EPYC).", "Together these used 2.1 vCPU-hours."]}}